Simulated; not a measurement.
{"formula": "BiO(IO3)", "space_group": "Pca2_1", "property": "the gap's shift by zero-point motion and by warming, and its slope", "method": {"name": "the gap with temperature, starting from the crystal as relaxed in r²SCAN+rVV10", "program": "VASP 6.6.1; our DFT code; the learned potential PET-OMAD; the learned potential PET-MAD", "settings": {"functional": "r2SCAN"}, "run_in": "r²SCAN", "in_general": "Second-order perturbation theory (Allen, Heine and Cardona, non-adiabatic) shifts the ground state's band edges by PBEsol's or r²SCAN's harmonic phonons, corrected for long polar waves. Thermal expansion comes from a learned potential, which relaxes the crystal itself, and its effect from the ground state's method. Anharmonicity, spin–orbit coupling and excitons are omitted. PBE's zero-point shifts mostly lie within 25% of measured ones (Miglio and others, 2020), and slopes are usually too gentle. A run that names no functional takes r²SCAN where the tool allows that for the crystal, and otherwise PBEsol. In our tests on 15 crystals, r²SCAN's zero-point shifts were 40% over measured ones at the median. PBEsol's shifts are ABINIT's or Quantum ESPRESSO 7.5's, with our own pseudopotentials. r²SCAN's are VASP's, from displaced supercells. Our scripts join the sums and work out α, the expansion, supercells' force constants and, outside ABINIT, the longest waves."}, "values": {"zero-point_shift_of_the_gap_with_r²SCAN's_phonons_in_meV": null, "shift_of_the_gap_at_300_K_from_the_static_crystal's_with_r²SCAN's_phonons_in_meV": null, "change_of_the_gap_with_temperature_near_300_K_with_r²SCAN's_phonons_in_meV/K": null, "change_of_the_gap_with_temperature_near_300_K_at_a_fixed_lattice_with_r²SCAN's_phonons_in_meV/K": -0.694, "zero-point_shift_of_the_gap_at_a_fixed_lattice_with_r²SCAN's_phonons_in_meV": -355, "shift_of_the_gap_at_300_K_at_a_fixed_lattice_with_r²SCAN's_phonons_in_meV": -481, "band_gap_at_300_K_with_r²SCAN's_phonons_in_eV": null, "Fröhlich_coupling_α_of_the_more_strongly_coupled_carrier_with_r²SCAN's_phonons": 6.3}, "structure": {"cell": {"a": 5.621, "b": 11.016, "c": 5.702}, "sites": [["Bi", "4a", 0.016, 0.1102, 0], ["I", "4a", 0.0021, 0.368, 0.4776], ["O", "4a", 0.1177, 0.2189, 0.3859], ["O", "4a", 0.1531, 0.7017, 0.227], ["O", "4a", 0.2398, 0.001, 0.7359], ["O", "4a", 0.2418, 0.4315, 0.1342]], "relaxed_in": "r²SCAN+rVV10", "starting_structure": "a measured one from the Crystallography Open Database"}, "notes_on_the_results": {"notes": ["The gap with temperature, by the non-adiabatic theory of Allen, Heine and Cardona in VASP, with r²SCAN's electrons and harmonic phonons in the ground state's own cell. Between the ground state's band edges this calculation has a gap of 2.79 eV.", "At a fixed lattice, zero-point motion moves the valence edge (at a point near k = (0.41, 0.49, 0)) by +228 meV and the conduction edge (at the zone-boundary point k = (0, 0.5, 0)) by −126, and so the gap by −355. At 300 K these are +318, −163 and −481 meV.", "For comparison, the long-range field of polar phonons alone would bind a hole by 285 meV (α = 6.3, with ⟨√m⟩² = 5.2 electron masses), and an electron by 89 meV (α = 2, with ⟨√m⟩² = 0.51 electron masses). That is Fröhlich's αħω, with ε∞ = 5.3, ε₀ = 27.1 and a mean polar phonon of 45 meV. The Born charges and ε∞ are by perturbation theory in our DFT code, with r²SCAN.", "The phonons' mean energy is 38 meV. The atoms' root mean square displacements along one axis at 0 and 300 K are, in pm: O 6.4 and 11.3; I 3.4 and 7.9; Bi 3.2 and 8.5.", "The crystal distorts, or has imaginary modes at rest or under a slight strain, in the learned potential PET-OMAD, which relaxes the structure in place of DFT. The thermal expansion is left out, since in the learned potential PET-MAD, which relaxes the structure in place of DFT, the crystal's phonons, averaged over its pulls and pushes, have an imaginary mode of 45i cm⁻¹. It may be unstable, or turn so under a slight strain, but a potential can also invent such a mode. Any expansion would have been doubtful here, as the learned potential that gives it has no dispersion, which layers, chains and molecules need.", "Without the expansion there are no totals. At a fixed lattice, the gap changes by −0.694 meV/K near 300 K.", "The phonons were calculated in one supercell, of 96 atoms and with one wave vector for its electrons, and interpolated to a mesh of 14×8×14, with a correction for longer polar waves. Halving that mesh moves the shifts at 0 and 300 K by 17 and 2 meV, and the slope by 0.07 meV/K. A hole couples so strongly that it may well trap itself, which this theory leaves out. The sum's broadening, of 20 meV, makes the polar phonons' part of the slope a tenth or two too steep. The interpolation has the atoms' dipoles but not their quadrupoles, which overstates the piezoelectric coupling to sound, and can steepen the gap's fall by a few hundredths of a meV/K. Spin–orbit coupling is left out, which with I and Bi can change an edge and its shift."]}, "run_times": {"this_calculation": ["Our DFT code, r²SCAN single point (24 atoms, 24 k-points): 15 s on 4 vCPUs (AMD EPYC).", "Our DFT code, r²SCAN DFPT permittivity and Born charges with their ground state (24 atoms, 24 k-points, further k-points of its own for the field's response): 59 s on 16 vCPUs (Intel Xeon).", "The learned potential PET-OMAD, relaxation, and quasi-harmonic phonons in supercells (24-atom unit cell): 6.7 min on 4 vCPUs (AMD EPYC).", "The learned potential PET-MAD, relaxation, and quasi-harmonic phonons in supercells (24-atom unit cell): 8.8 min on 4 vCPUs (AMD EPYC).", "Our DFT code, r²SCAN+rVV10 single point with band energies, 2 runs (24 atoms, 24 k-points): 12 s (bands at 1 k-point) and 15 s (bands at 10 k-points) on 4 vCPUs (AMD EPYC).", "Our DFT code, r²SCAN+rVV10 single point with band energies (24 atoms, 24 k-points, bands at 16 k-points): 23 s on 16 vCPUs (Intel Xeon)."]}}